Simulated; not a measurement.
{"formula": "OsB2", "space_group": "Pmmn", "property": "Seebeck coefficient against doping and temperature", "of": {"carriers": "electrons"}, "method": {"name": "Boltzmann equation at a constant relaxation time, on r²SCAN's bands with spin–orbit coupling", "program": "Our DFT code and BoltzTraP2 26.3.1", "known_error": "In our tests on six undoped semimetals at 300 K, it had the wrong sign in four, and missed the measured coefficients by 9 to 177 μV/K. In later tests with our DFT code on ScAs and WSi₂, whose bands overlap by over 1 eV, it had the right signs, and missed their small coefficients by up to 7 μV/K. Our only test on a doped crystal whose bands overlap by over 0.1 eV in r²SCAN was Cu₃SbSe₄, which is really a semiconductor, and there it missed measured coefficients by up to 340 μV/K."}, "notes": ["Each mass is that of one parabolic band with as many electrons and the same conductivity or Seebeck coefficient. Those are of the electrons alone, and count the undoped crystal's own among them.", "The values without an axis are for grains of all orientations side by side.", "While one sign of carrier conducts, the coefficient depends on how the relaxation time changes with energy, and not on its length. The second set of values has scattering in proportion to the density of states, which in doped crystals missed measurements by more, nearly always falling short, and sometimes had the wrong sign. Among undoped semimetals it had the measured sign in CoSi, NbP, NbAs, TaAs and ScAs, but on r²SCAN's bands not in Fe₂VAl.", "Doping only moves the Fermi level in the static crystal's bands, which is crude at 10²¹ per cm³. Phonon drag and polarons are left out, and whether the crystal can be so doped or so heated isn't calculated."], "caution": "Some of these results are doubtful; see the notes after them.", "structure": {"origin_choice": 2, "cell": {"a": 2.876, "b": 4.683, "c": 4.075}, "sites": [["Os", "2a", 0.25, 0.25, 0.1561], ["B", "4e", 0.25, 0.0557, 0.6388]], "relaxed_in": "r²SCAN", "starting_structure": "a measured one from the Crystallography Open Database"}, "values": {"net_doping_per_cm3": [1e+18, 1e+19, 1e+20, 1e+21], "seebeck_coefficient_microvolt_per_K": {"300 K": [-2, -2, -2, -3], "600 K": [-4, -4, -4, -5], "900 K": [-6, -6, -6, -7]}, "seebeck_coefficient_with_scattering_by_density_of_states_microvolt_per_K": {"300 K": [3, 3, 3, 4], "600 K": [7, 7, 7, 8], "900 K": [11, 11, 11, 12]}, "seebeck_coefficient_by_axis_microvolt_per_K": {"a": {"300 K": [-1, -1, -1, -2], "600 K": [-2, -2, -2, -3], "900 K": [-2, -2, -2, -3]}, "b": {"300 K": [2, 2, 2, 2], "600 K": [3, 3, 3, 3], "900 K": [3, 3, 3, 4]}, "c": {"300 K": [-8, -8, -8, -8], "600 K": [-15, -15, -15, -16], "900 K": [-20, -20, -20, -21]}}, "conductivity_over_relaxation_time_1e18_per_ohm_m_s": {"300 K": [400, 400, 400, 400], "600 K": [400, 400, 400, 400], "900 K": [400, 400, 400, 410]}, "conductivity_over_relaxation_time_by_axis_1e18_per_ohm_m_s": {"a": {"300 K": [340, 340, 340, 340], "600 K": [340, 340, 340, 350], "900 K": [350, 350, 350, 350]}, "b": {"300 K": [460, 460, 460, 450], "600 K": [460, 460, 460, 450], "900 K": [460, 460, 460, 450]}, "c": {"300 K": [390, 390, 390, 410], "600 K": [390, 390, 400, 410], "900 K": [400, 400, 400, 420]}}, "undoped_seebeck_coefficient_microvolt_per_K": {"300 K": -2, "600 K": -4, "900 K": -6}, "undoped_seebeck_coefficient_with_scattering_by_density_of_states_microvolt_per_K": {"300 K": 3, "600 K": 7, "900 K": 11}, "undoped_seebeck_coefficient_by_axis_microvolt_per_K": {"a": {"300 K": -1, "600 K": -2, "900 K": -2}, "b": {"300 K": 2, "600 K": 3, "900 K": 3}, "c": {"300 K": -8, "600 K": -15, "900 K": -20}}, "undoped_conductivity_over_relaxation_time_1e18_per_ohm_m_s": {"300 K": 400, "600 K": 400, "900 K": 400}, "undoped_conductivity_over_relaxation_time_by_axis_1e18_per_ohm_m_s": {"a": {"300 K": 340, "600 K": 340, "900 K": 350}, "b": {"300 K": 460, "600 K": 460, "900 K": 460}, "c": {"300 K": 390, "600 K": 390, "900 K": 400}}, "undoped_carriers_of_each_sign_per_cm3": {"300 K": 4.6e+21, "600 K": 4.6e+21, "900 K": 4.7e+21}, "fermi_level_above_the_conduction_band_bottom_eV": {"300 K": [1.11, 1.12, 1.12, 1.16], "600 K": [1.11, 1.11, 1.12, 1.16], "900 K": [1.11, 1.11, 1.11, 1.16]}, "conductivity_mass_in_electron_masses": {"300 K": [0.77, 0.77, 0.77, 0.8], "600 K": [0.77, 0.77, 0.78, 0.8], "900 K": [0.79, 0.79, 0.79, 0.82]}, "seebeck_mass_in_electron_masses": {"300 K": [1.4, 1.4, 1.4, 1.4], "600 K": [1.4, 1.4, 1.4, 1.4], "900 K": [1.3, 1.3, 1.4, 1.4]}, "highest_power_factor_over_relaxation_time_1e10_W_per_m_K2_s": {"300 K": 0.28, "600 K": 1.0, "900 K": 1.9}, "doping_at_that_power_factor_per_cm3": {"300 K": 1e+21, "600 K": 1e+21, "900 K": 1e+21}, "seebeck_coefficient_at_that_power_factor_microvolt_per_K": {"300 K": -3, "600 K": -5, "900 K": -7}, "overlap_of_these_bands_eV": 2.44}, "ground_state": {"method": "r²SCAN", "program": "our DFT code", "energy_above_hull_meV_per_atom": 0, "magnetic_order": "none"}, "notes_on_the_results": {"notes": ["The undoped crystal's own electrons and holes change the coefficient by 10 μV/K or more up to 10²¹ per cm³ at 300 K, up to 10²¹ at 600 K and up to 10²¹ at 900 K, and the second set's often at heavier doping and lower temperature too. Those values hang on the overlap, and on giving electrons and holes the same relaxation time. r²SCAN can close a real gap. HSE06 gives these bands no gap.", "The bands have an overlap of 2.44 eV, against an overlap of 2.51 eV without spin–orbit coupling. A narrow gap or an overlap can change much with the method, and these results with it.", "Within 0.3 eV of their bottom, the conduction bands have minima at the zone-boundary point k = (0, 0, 0.5) (one valley). Here k is in the reciprocal axes of the conventional cell. Valleys with a barrier of under 15 meV between them count as one.", "BoltzTraP2 interpolated the bands from 633 k-points that symmetry leaves distinct, and misses further points in and around the overlap by about 8 meV.", "If the real crystal has a gap, even HSE06 may leave it too narrow or closed, since the structure was relaxed without one, which can move the bonds that set it.", "The undoped values hang on the overlap, and the coefficient above all on the assumption that electrons and holes have the same relaxation time. At 300, 600 and 900 K the two sets disagree even in its sign, so the bands alone don't settle it.", "The highest power factor is sought among the dopings of 10¹⁷ to 10²¹ per cm³ that give the coefficient the carriers' own sign, and leave the Fermi level within 0.5 eV of the overlap. At 300, 600 and 900 K it is still rising at one of those limits. At 300, 600 and 900 K its coefficient is under 100 μV/K in size, so the carriers' own conduction of heat would leave a poor thermoelectric.", "The remaining notes are on the crystal's structure and ground state.", "Only estimates put some other structures of this formula higher, so one may still be lower. They rest partly on a stored DFT result in VASP's r²SCAN, shifted by a fit to the scale of our DFT code's r²SCAN, and partly on a structure that a learned potential relaxed, and DFT didn't."]}, "run_times": {"this_property": ["Our DFT code, r²SCAN+SOC single point with band energies, 3 runs (6 atoms, 840 k-points): from 7 s (bands at 252 k-points) to 17 s (bands at 293 k-points) on 16 vCPUs, summing to 35 s.", "BoltzTraP2, band interpolation and Boltzmann transport (6 atoms, 6 bands, 633 irreducible k-points): 14 s on 4 vCPUs (AMD EPYC).", "BoltzTraP2, band interpolation and search for valleys (6 atoms, 6 bands, 633 irreducible k-points): 9 s on 4 vCPUs (AMD EPYC).", "Together these used 11 vCPU-minutes."]}}